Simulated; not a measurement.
{"formula": "Ca2SeS", "space_group": "R-3m", "property": "Seebeck coefficient against doping and temperature", "of": {"carriers": "holes"}, "method": {"name": "Boltzmann equation at a constant relaxation time, on r²SCAN's bands with spin–orbit coupling", "program": "The DFT code and BoltzTraP2 26.3.1", "known_error": "In our only tests with gaps over 1 eV in r²SCAN, on three oxides and TiCoSb, whose gaps reach 2.2 eV, it fell short of all 14 measured coefficients, typically by a third."}, "notes": ["BoltzTraP2 interpolated the bands from 205 k-points that symmetry leaves distinct, and misses further points near the edges by about 1 meV.", "Each mass is that of one parabolic band with as many holes and the same conductivity or Seebeck coefficient.", "The values without an axis are for grains of all orientations side by side.", "While one sign of carrier conducts, the coefficient depends on how the relaxation time changes with energy, and not on its length. The second set of values has scattering in proportion to the density of states, which in doped crystals missed measurements by more, nearly always falling short, and sometimes had the wrong sign.", "Doping only moves the Fermi level in the static crystal's bands, which is crude at 10²¹ per cm³. Phonon drag and polarons are left out, and whether the crystal can be so doped or so heated isn't calculated.", "The remaining notes are on the crystal's structure and ground state.", "The gap in r²SCAN is typically 20 to 30% too narrow, by our tests."], "caution": "Some of these results are doubtful; see the notes after them.", "structure": {"cell": {"a": 4.11, "c": 20.158}, "sites": [["Ca", "6c", 0, 0, 0.2471], ["Se", "3a", 0, 0, 0], ["S", "3b", 0, 0, 0.5]], "relaxed_in": "r²SCAN", "starting_structure": "a calculated one from the Alexandria database"}, "values": {"net_doping_per_cm3": [1e+18, 1e+19, 1e+20, 1e+21], "seebeck_coefficient_microvolt_per_K": {"300 K": [450, 261, 122, 41], "600 K": [580, 385, 207, 83], "900 K": [655, 458, 269, 121]}, "seebeck_coefficient_with_scattering_by_density_of_states_microvolt_per_K": {"300 K": [362, 176, 56, 7], "600 K": [481, 287, 121, 22], "900 K": [554, 357, 174, 43]}, "seebeck_coefficient_by_axis_microvolt_per_K": {"a": {"300 K": [444, 256, 119, 42], "600 K": [577, 382, 206, 86], "900 K": [656, 458, 271, 126]}, "c": {"300 K": [469, 280, 132, 37], "600 K": [591, 394, 211, 74], "900 K": [654, 457, 265, 106]}}, "conductivity_over_relaxation_time_1e18_per_ohm_m_s": {"300 K": [0.039, 0.37, 3.2, 24], "600 K": [0.032, 0.32, 3.0, 24], "900 K": [0.028, 0.28, 2.7, 22]}, "conductivity_over_relaxation_time_by_axis_1e18_per_ohm_m_s": {"a": {"300 K": [0.045, 0.43, 3.6, 27], "600 K": [0.036, 0.36, 3.3, 26], "900 K": [0.031, 0.31, 3.0, 25]}, "c": {"300 K": [0.026, 0.25, 2.5, 19], "600 K": [0.024, 0.24, 2.4, 18], "900 K": [0.022, 0.22, 2.1, 17]}}, "fermi_level_below_the_valence_band_top_eV": {"300 K": [-0.07, 0.0, 0.09, 0.3], "600 K": [-0.2, -0.08, 0.06, 0.29], "900 K": [-0.37, -0.19, 0.0, 0.26]}, "conductivity_mass_in_electron_masses": {"300 K": [0.73, 0.76, 0.87, 1.2], "600 K": [0.88, 0.88, 0.94, 1.2], "900 K": [1.0, 1.0, 1.0, 1.3]}, "seebeck_mass_in_electron_masses": {"300 K": [0.71, 0.75, 1.0, 1.4], "600 K": [0.98, 1.0, 1.1, 1.4], "900 K": [1.2, 1.2, 1.2, 1.5]}, "highest_power_factor_over_relaxation_time_1e10_W_per_m_K2_s": {"300 K": 5.2, "600 K": 16, "900 K": 32}, "doping_at_that_power_factor_per_cm3": {"300 K": 2e+20, "600 K": 5e+20, "900 K": 1e+21}, "seebeck_coefficient_at_that_power_factor_microvolt_per_K": {"300 K": 93, "600 K": 109, "900 K": 121}, "with_a_coefficient_of_at_least_100_microvolt_per_K": {"highest_power_factor_over_relaxation_time_1e10_W_per_m_K2_s": {"300 K": 5.2}, "doping_at_that_power_factor_per_cm3": {"300 K": 2e+20}, "seebeck_coefficient_at_that_power_factor_microvolt_per_K": {"300 K": 100}}, "gap_of_these_bands_eV": 2.45}, "ground_state": {"method": "r²SCAN", "program": "dft", "energy_above_hull_meV_per_atom": 7, "magnetic_order": "none"}, "notes_on_the_results": {"notes": ["The bands have a gap of 2.45 eV, against a gap of 2.55 eV without spin–orbit coupling.", "Within 0.3 eV of their top, the valence bands have maxima at Γ (one valley) and at Γ (one valley, 0.08 eV lower).", "The highest power factor is sought among the dopings of 10¹⁷ to 10²¹ per cm³ that give the coefficient the carriers' own sign, and leave the Fermi level within 0.5 eV of the gap. At 900 K it is still rising at one of those limits. At 300 K its coefficient is under 100 μV/K in size, so the carriers' own conduction of heat would leave a poor thermoelectric."]}, "run_times": {"this_property": ["r²SCAN+SOC single point with band energies, 2 runs (4 atoms, 108 k-points): 20 s (bands at 58 k-points) and 26 s (bands at 83 k-points) on 4 vCPUs (Intel Xeon).", "r²SCAN+SOC single point with band energies (4 atoms, 108 k-points, bands at 104 k-points): 9 s on 16 vCPUs (Intel Xeon).", "BoltzTraP2, band interpolation and Boltzmann transport (4 atoms, 4 bands, 205 irreducible k-points): 6 s on 4 vCPUs (AMD EPYC).", "BoltzTraP2, band interpolation and search for valleys (4 atoms, 4 bands, 205 irreducible k-points): 5 s on 4 vCPUs (AMD EPYC).", "Together these used 6.2 vCPU-minutes."]}}